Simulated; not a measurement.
{"formula": "Ta2O5", "space_group": "C2", "property": "piezoelectric response", "method": {"name": "r²SCAN, from the Berry phases and stresses of strained cells, the Born charges and the vibrations at Γ, at 0 K", "program": "dft", "known_error": "In our tests of r²SCAN on three crystals like wurtzite, d₃₃ was 2 to 20% from the measured one, and a soft crystal's coefficients, or those whose electrons' and atoms' parts largely cancel, can be much further off."}, "notes": ["The values leave out spin–orbit coupling.", "The remaining notes are on the crystal's structure and ground state.", "The gap in r²SCAN is typically 20 to 30% too narrow, by our tests."], "caution": "Some of these results are doubtful; see the notes after them.", "structure": {"cell": {"a": 6.028, "b": 5.129, "c": 5.768, "beta": 118.21}, "sites": [["Ta", "4c", 0.1906, 0, 0.7938], ["O", "2a", 0, 0.7608, 0], ["O", "4c", 0.0751, 0.3295, 0.8522], ["O", "4c", 0.1751, 0.9763, 0.4597]], "relaxed_in": "r²SCAN", "starting_structure": "a calculated one from the Materials Project"}, "values": {"largest_longitudinal_e_C_per_m2": null, "largest_longitudinal_d_pC_per_N": null, "largest_shear_d_pC_per_N": null, "size_of_hydrostatic_d_pC_per_N": null, "largest_longitudinal_g_mV_m_per_N": null, "largest_thickness_coupling_k2_percent": null, "largest_shear_thickness_coupling_k2_percent": null, "largest_clamped_film_e31f_C_per_m2": null, "largest_harvesting_figure_GPa": null, "e_C_per_m2": null, "d_pC_per_N": null}, "ground_state": {"method": "r²SCAN", "program": "dft", "energy_above_hull_meV_per_atom": 413, "magnetic_order": "none"}, "notes_on_the_results": {"notes": ["No reliable coefficients were found. The lowest vibration at Γ has a frequency of 21i cm⁻¹, which is within its error of zero, so the calculation can't tell whether the crystal would distort. That vibration's kinetic energy is 58% O and 42% Ta.", "The remaining notes are on the crystal's structure and ground state.", "The crystal lies 413 meV per atom above another structure of this formula, one built by analogy with a form of Nb₂O₅, in space group C2/c."]}, "run_times": {"this_property": ["r²SCAN DFPT Γ-point phonons, permittivity and Born charges with their ground state (7 atoms, 128 k-points, further k-points of its own for the field's response): 26 s on 4 vCPUs (Intel Xeon 6975P-C).", "r²SCAN DFPT Γ-point phonons with their ground state (7 atoms, 486 k-points): 1.9 min on 4 vCPUs (Intel Xeon Platinum 8488C).", "Together these used 9.3 vCPU-minutes."]}}